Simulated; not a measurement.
{"formula": "Rb2Mg3ScF12", "space_group": "R-3m", "property": "magnetic ground state among collinear orders", "method": {"name": "r²SCAN", "program": "dft", "known_error": "On oxides and halides that come out as metals without a U in our tests, it told rightly whether a magnet has a net moment or is an antiferromagnet in 25 of 44, and gave moments to 32 of 38 that have no magnetic order. Its competing phases and elements may have used any of our builds. Put on one zero, their energies agreed within 0.13 meV per atom in nine of ten, but about one magnetic run in fifty ended in another state."}, "notes": ["The moments are spins alone, and a site's is that within a sphere whose radius is about 0.4 of its atom's shortest bond.", "A label such as F1 counts that element's sites, in the structure's order.", "r²SCAN can give a metal moments that are too large, or that the real one lacks, and can choose the wrong order."], "caution": "Some of these results are doubtful; see the notes after them.", "structure": {"cell": {"a": 7.286, "c": 18.214}, "sites": [["Rb", "6c", 0, 0, 0.3803], ["Mg", "9d", 0.5, 0, 0.5], ["Sc", "3a", 0, 0, 0], ["F", "18h", 0.13, 0.87, 0.1883], ["F", "18h", 0.1328, 0.8672, 0.9393]], "relaxed_in": "r²SCAN", "starting_structure": "a calculated one from the Alexandria database"}, "values": {"magnetic_order": "ferromagnetic", "kind_of_order_is_decided_in_this_method": false, "net_moment_μB_per_formula_unit": 1.0, "magnetisation_T": 0.042, "site_moments_μB": {"F1": 0.15}, "spin_polarisation_at_fermi_level_percent": -100, "whole_band_gap_of_the_insulating_spin_eV": 7.69, "list_of_orders": [{"order": "parallel spins", "energy_meV_per_magnetic_atom": 0}, {"order": "spins opposed in 1/3 of the F1–F1 pairs at 2.68 Å", "energy_meV_per_magnetic_atom": 4.9}, {"order": "no moments", "energy_meV_per_magnetic_atom": 20}]}, "ground_state": {"method": "r²SCAN", "program": "dft", "energy_above_hull_meV_per_atom": 59}, "notes_on_the_results": {"notes": ["By their coarse meshes of k-points, the list's energies can be several meV off.", "The polarisation is averaged over about 0.1 eV, and is negative since it favours the minority spin.", "The magnetic order is undecided, since a rougher run with opposed spins, which are slight within the atomic spheres, ended near or below parallel spins and wasn't followed up. The values are for the lowest of the other states.", "No state is clearly lower than this one, of those found from 12 collinear starts. The list's distances and energies, per magnetic atom, are from rougher runs with fewer k-points, on the structure relaxed from parallel spins. With the two compared states relaxed and with the full k-points, the best other state lies 4.5 meV per magnetic atom higher. One rougher run, whose opposed spins are slight within the atomic spheres, ended 0.2 meV per magnetic atom above parallel spins, and isn't counted among the other states. So parallel spins may lead by less or not at all. The atoms that count as magnetic here are half of the F.", "The ground state's Fermi level lies about 0.1 eV below a gap of about 7.3 eV, with 1 hole between them for every 18 atoms. It is a half-metal, with its gap in the majority spin. The crystal's carriers and moments are those of holes in its anions' p bands. A functional without exact exchange spreads such holes too far, and so can a hybrid on the same symmetric structure. A real crystal would probably trap them, on single anions or in bonds between two, and not be a magnetic metal."]}}